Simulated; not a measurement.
{"formula": "TiOCl", "space_group": "Pmmn", "property": "relaxed structure and ground state", "method": {"name": "revPBE", "program": "dft", "in_general": "The crystal is relaxed with density functional theory in a plane-wave PAW code, using revPBE, a GGA functional, with spin. DFT starts from a learned potential's guess (PET-MAD or PET-OMat) where that lies near the starting structure, and from the starting structure too where the guess goes far. A few collinear magnetic orders are tried wherever a moment survives, and the relaxation keeps the starting symmetry unless such an order lowers it. All this is at 0 K, for perfectly ordered crystals, without zero-point energy, spin–orbit coupling, a Hubbard U or long-range dispersion forces.", "caveats": ["The ground state's runs didn't search the filling of the open d or f shell, so a state of lower energy, perhaps with a gap, may have been missed."]}, "caution": "Some of these results are doubtful; see the notes after them.", "values": {"volume_Å3_per_atom": 22.11, "density_g_per_cm3": 2.49, "formation_energy_eV_per_atom": -2.205, "band_gap_eV": 0.0, "magnetic_order": "antiferromagnetic", "net_spin_moment_μB_per_formula_unit": 0.0, "largest_atomic_spin_moment_μB": 0.29}, "structure": {"origin_choice": 2, "cell": {"a": 3.294, "b": 4.053, "c": 9.937}, "sites": [["Ti", "2a", 0.25, 0.25, 0.0712], ["O", "2b", 0.25, 0.75, 0.0583], ["Cl", "2b", 0.25, 0.75, 0.7472]], "relaxed_in": "revPBE", "starting_structure": "a measured one from the Crystallography Open Database", "before_relaxation": {"space_group": "Pmmn", "origin_choice": 2, "cell": {"a": 3.361, "b": 3.786, "c": 8.045}, "sites": [["Ti", "2a", 0.25, 0.25, 0.1193], ["O", "2b", 0.25, 0.75, 0.0554], ["Cl", "2b", 0.25, 0.75, 0.668]]}}, "measured": ["Measured at an unlisted temperature: a = 3.361 Å, b = 3.786 Å and c = 8.045 Å (Zhurnal Neorganicheskoi Khimii 35, 1945, 1990; COD 1534961). The relaxed volume is 29.6% larger. In the measured cell, the relaxed fractional coordinates put the farthest atom 0.64 Å from its measured place."], "notes_on_the_results": {"notes": ["Relaxed TiOCl: space group Pmmn, 6 atoms in the primitive cell, 22.11 Å³ per atom, 2.49 g/cm³", "Neighbours: Ti has 4 O (2 at 2.03 and 2 at 2.09 Å) and 2 Cl at 2.44 Å [TiO₄Cl₂ octahedron, angles 85 to 104°]. O has 4 Ti (2 at 2.03 and 2 at 2.09 Å). Cl has 2 Ti at 2.44 Å (85° apart). The shortest Ti–Ti distance is 2.97 Å.", "The strongest bonds, judged by their lengths, form layers, and the shortest contact between those is Cl–Cl at 5.56 Å.", "DFT ends in this structure both from the starting structure and from a learned potential's guess.", "Formation energy: −2.205 eV per atom, from hcp Ti (space group P6_3/mmc), O₂ molecules and Cl₂ molecules.", "Magnetism: undecided, since the lowest states are too close to rank with confidence. The results here are for one of them, which is antiferromagnetic, with no net moment. Spins are opposed in half of the Ti–Ti pairs at 2.97 Å and in none at 3.29 Å. The spins form (010) layers 2.0 Å apart, two up and two down. The pairs that O bridges at over 140° are Ti–O–Ti at 4.05 Å (173°), all opposed. The moments within atomic spheres, whose radii are about 0.4 of each atom's shortest bond and so grow with it, are Ti ±0.29 μB.", "This is the lowest state found from eight collinear starts. On the structure relaxed from parallel spins, rougher runs with fewer k-points give the states these energies in meV per Ti, by the share of Ti–Ti pairs that are opposed: this order (half at 2.96 Å and all at 4.04 Å), −3.0; no moments, 0. With each relaxed and with the full k-points, this state lies 1.5 meV per Ti below the state without moments.", "This order strains the crystal by up to 0.3% and shifts atoms by up to 0.01 Å, which is averaged out in the structure above.", "Band gap (revPBE): none, so it is a metal. The density of states at the Fermi level, averaged over about 0.1 eV, is 0.52 per eV per atom."], "on_the_method": {"caveats": ["Its layers, chains or molecules are all but unbound in this functional, so its volume probably depends on where the relaxation stopped."]}}, "run_times": {"this_calculation": ["revPBE single point, 25 runs: from 4 s (12 atoms, 60 k-points, spin-polarised, light settings) to 18 s (12 atoms, 72 k-points, spin-polarised, light settings) on 4 vCPUs, summing to 3.5 min.", "revPBE single point, 2 runs (24 atoms, spin-polarised, light settings): 9 s (54 k-points) and 18 s (48 k-points) on 16 vCPUs.", "revPBE relaxation, 5 runs (6 atoms): from 6 s (120 k-points, spin-polarised, 2 steps) to 53 s (378 k-points, 13 steps) on 4 vCPUs, summing to 2.0 min.", "revPBE relaxation, 11 runs: from 7 s (6 atoms, 768 k-points, 7 steps) to 46 s (24 atoms, 81 k-points, spin-polarised, 16 steps) on 16 vCPUs, summing to 3.5 min.", "revPBE single point with band energies (12 atoms, 352 k-points, bands at 253 k-points, spin-polarised): 14 s on 16 vCPUs (AMD EPYC).", "Together these used 89 vCPU-minutes."]}}